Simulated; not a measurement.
{"formula": "Ba4InSbO8", "space_group": "Cmmm", "property": "refractive index and optical absorption", "method": {"name": "r²SCAN by independent particles, moved to HSE06's gap, without excitons, local fields, phonons or spin–orbit coupling", "program": "dft", "known_error": "In our tests on 54 crystals with direct gaps over 1.2 eV, it missed the refractive index measured below the gap by 3% on average, while Abbe numbers were about a quarter too high, and absorption near the edge was often only half the measured."}, "notes": ["If p, d or f levels of Sb form a band edge, spin–orbit coupling mixes them, which can brighten a weak or forbidden transition, though not one that parity forbids, and can shrink the spread between polarisations.", "The remaining notes are on the crystal's structure and ground state.", "The gap in r²SCAN is typically 20 to 30% too narrow, by our tests."], "structure": {"cell": {"a": 5.903, "b": 13.291, "c": 5.919}, "sites": [["Ba", "4i", 0, 0.3538, 0], ["Ba", "4j", 0, 0.1457, 0.5], ["In", "2a", 0, 0, 0], ["Sb", "2c", 0.5, 0, 0.5], ["O", "4i", 0, 0.1598, 0], ["O", "4j", 0, 0.348, 0.5], ["O", "8o", 0.2608, 0, 0.2641]], "relaxed_in": "r²SCAN", "starting_structure": "a calculated one from the Materials Project"}, "values": {"refractive_index_at_long_wavelengths": 1.94, "electronic_permittivity": 3.78, "refractive_index_at_589_nm": 1.98, "refractive_index_at_589_nm_by_polarisation": {"along a": 1.97, "along b": 2.01, "along c": 1.97}, "birefringence_at_long_wavelengths": 0.04, "birefringence_at_589_nm": 0.045, "abbe_number": 35, "onset_of_direct_absorption_at_1_per_μm_eV": 4.6, "onset_above_band_gap_eV": 0.39, "onset_of_direct_absorption_at_10_per_μm_eV": 5.21, "direct_absorption_at_589_nm_per_μm": 0, "efficiency_of_an_ideal_solar_cell_0.5_μm_thick_by_direct_absorption_percent": 0.0}, "ground_state": {"method": "r²SCAN", "program": "dft", "energy_above_hull_meV_per_atom": 0, "magnetic_order": "none"}, "notes_on_the_results": {"notes": ["Every transition is moved up by 0.92 eV, which makes the least direct gap 4.30 eV, as in HSE06. The band gap in HSE06 is 4.22 eV, and without phonons nothing is absorbed between the two.", "The transition across r²SCAN's least direct gap, at Γ, is forbidden or nearly so: its Kane energy 2|p|²/m is under 0.01 eV. The first transition at that point whose mean Kane energy is 1 eV or more lies 0.55 eV higher.", "Direct absorption that is under 1 per μm, but can still matter in a thick piece, begins at the least direct gap of 4.30 eV.", "Some polarisation reaches 1 per μm at 4.54 eV, and at 4.72 eV all of them do, a spread of 0.17 eV. By axis, it is first reached at 4.54 eV along a, 4.72 eV along b and 4.60 eV along c.", "Up to 11 eV, the mean ε₂, smoothed, has a peak of 5.2 at 9.4 eV.", "The onsets share the error of HSE06's gap. In our tests on crystals other than halides to which it gave 4 to 6 eV, HSE06 missed 14 measured band gaps by 0.4 eV on average, nearly always too narrow, and 28 edges of absorption by as much, either way."]}, "run_times": {"this_property": ["HSE06 single point with band energies (14 atoms, 36 k-points, bands at 4 k-points): 16 s on 16 vCPUs (AMD EPYC).", "r²SCAN single point with independent-particle optics, 2 runs (14 atoms, 96 k-points): 19 s (1 k-point for the optics, 44 empty bands) and 6.6 min (68 empty bands) on 4 vCPUs (AMD EPYC).", "Together these used 32 vCPU-minutes."]}}